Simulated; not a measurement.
{"series": "On fluorinated rutile SnO₂(110), with 9.3 F per nm², one Sn atom takes one CH₃ after another", "what_changes": "their number", "about": "These values are gathered from the members' own records, and the series may have further members that aren't given here. A pair of members is compared in the methods that have both. The methods disagree on it if two put it in opposite orders, each by more than any stated margin, and it's otherwise too close to tell if one is within that margin. Signs are counted likewise. A percentage is null where the mean size is within the margin. Agreement between methods doesn't show that they're right.", "quantities": [{"quantity": "the energy to take up the last ligand from its acid, in eV", "methods_and_checks": ["A model of a step in thermal atomic layer etching. Materials and reagents are varied systematically, so this pair needn't be a known or workable etch. Each value is the energy of its equation's right side less the left, so a large positive one is a very unfavourable step. What isn't in square brackets is a gas. Each gas is the one written molecule, though some would condense or form dimers, as those of Al and Ga do strongly. Plane-wave PAW DFT, with no zero-point terms. Learned potentials proposed the structures, r²SCAN+rVV10 converged them, and any other method is a single point on those. RPBE has no dispersion term, so can put a state that dispersion binds, as it does a large adsorbed molecule, far too high. This sort missed our check against the temperatures at which chlorosilanes and TiCl₄ begin to etch fluoride powders, which tests only an order. Over 17 cases, the energy of an atom's whole removal from one flat face in r²SCAN+rVV10 put 28 of 38 like pairs (74%) in the measured order, where the mark was 75% and chance gives 50%. Those cases rest on seven slabs, and no other ligand or sort of surface was tested. With two or more ligands on the atom, one search alone can miss a far lower form. "], "members": [{"member": "1", "note": "[surface] + CH₄ → [Sn with 1 CH₃] + HF. By a learned potential, the surface with 1 CH₃ on its Sn atom and 1 F fewer is metastable by about 0.2 eV. Its own record lists a doubt.", "r²SCAN+rVV10": 0.56, "HSE06-D3(BJ)": 0.35, "rev-vdW-DF2": 0.38, "RPBE": 0.61, "ωB97M-V": 0.43}, {"member": "2", "note": "[Sn with 1 CH₃] + CH₄ → [Sn with 2 CH₃] + HF. With 2 CH₃, 2 of the surface's own O have changed site. That state's energy includes this, on which the methods can differ much. With 2 CH₃, the Sn atom has moved 2.8 Å from its site, and is already partly removed. By a learned potential, the surface with 2 CH₃ on its Sn atom and 2 F fewer is metastable by about 3.0 eV. Its own record lists a doubt.", "r²SCAN+rVV10": 3.05, "HSE06-D3(BJ)": 2.77, "rev-vdW-DF2": 2.47, "RPBE": 1.83, "ωB97M-V": 2.95}, {"member": "3", "note": "[Sn with 2 CH₃] + CH₄ → [Sn with 3 CH₃] + HF. With 2 CH₃, 2 of the surface's own O have changed site. That state's energy includes this, on which the methods can differ much. With 2 CH₃, the Sn atom has moved 2.8 Å from its site, and is already partly removed. With 3 CH₃, 2 of the surface's own O have changed site. That state's energy includes this, on which the methods can differ much. With 3 CH₃, the Sn atom has moved 5.4 Å from its site, and is already partly removed. By a learned potential, the surface with 2 CH₃ on its Sn atom and 2 F fewer is metastable by about 3.0 eV. Its own record lists a doubt.", "r²SCAN+rVV10": 1.98, "HSE06-D3(BJ)": 1.7, "rev-vdW-DF2": 1.66, "RPBE": 1.36, "ωB97M-V": 1.84}, {"member": "4", "note": "[Sn with 3 CH₃] + CH₄ → [Sn with 4 CH₃] + HF. With 3 CH₃, 2 of the surface's own O have changed site. That state's energy includes this, on which the methods can differ much. With 3 CH₃, the Sn atom has moved 5.4 Å from its site, and is already partly removed. On the surface SnC₄H₁₂ is held as a cation, with a Bader charge of +0.4. With 4 CH₃, 2 of the surface's own O have changed site. That state's energy includes this, on which the methods can differ much. With 4 CH₃, the Sn atom has moved 7.4 Å from its site, and is already partly removed. By a learned potential, the surface with 3 CH₃ on its Sn atom and 3 F fewer is metastable by about 2.6 eV. Its own record lists a doubt.", "r²SCAN+rVV10": 2.28, "HSE06-D3(BJ)": 2.09, "rev-vdW-DF2": 1.98, "RPBE": 1.83, "ωB97M-V": 2.29}], "agreement": {"margin": 0.03, "all methods but RPBE": {"on_each_member's_sign": {"agree": 4, "disagree": 0}, "on_each_pair's_order": {"agree": 6, "disagree": 0}}, "all methods": {"on_each_member's_sign": {"agree": 4, "disagree": 0}, "on_each_pair's_order": {"agree": 5, "disagree": 0, "too_close_to_tell": 1}}, "HSE06-D3(BJ) against r²SCAN+rVV10": {"on_each_member's_sign": {"agree": 4, "disagree": 0}, "on_each_pair's_order": {"agree": 6, "disagree": 0}, "mean_difference": -0.24, "mean_absolute_difference_as_percent_of_the_mean_size": 12.2, "mean_absolute_difference_in_changes_between_members_as_percent_of_their_mean_size": 4.4}, "rev-vdW-DF2 against r²SCAN+rVV10": {"on_each_member's_sign": {"agree": 4, "disagree": 0}, "on_each_pair's_order": {"agree": 6, "disagree": 0}, "mean_difference": -0.345, "mean_absolute_difference_as_percent_of_the_mean_size": 17.5, "mean_absolute_difference_in_changes_between_members_as_percent_of_their_mean_size": 15.7}, "ωB97M-V against r²SCAN+rVV10": {"on_each_member's_sign": {"agree": 4, "disagree": 0}, "on_each_pair's_order": {"agree": 6, "disagree": 0}, "mean_difference": -0.09, "mean_absolute_difference_as_percent_of_the_mean_size": 4.8, "mean_absolute_difference_in_changes_between_members_as_percent_of_their_mean_size": 6.2}, "RPBE against r²SCAN+rVV10": {"on_each_member's_sign": {"agree": 4, "disagree": 0}, "on_each_pair's_order": {"agree": 5, "disagree": 0, "too_close_to_tell": 1}, "mean_difference": -0.56, "mean_absolute_difference_as_percent_of_the_mean_size": 29.7, "mean_absolute_difference_in_changes_between_members_as_percent_of_their_mean_size": 51.2}}}, {"quantity": "the energy for the atom to leave with its ligands, in eV", "methods_and_checks": ["A model of a step in thermal atomic layer etching. Materials and reagents are varied systematically, so this pair needn't be a known or workable etch. Each value is the energy of its equation's right side less the left, so a large positive one is a very unfavourable step. What isn't in square brackets is a gas. Each gas is the one written molecule, though some would condense or form dimers, as those of Al and Ga do strongly. Plane-wave PAW DFT, with no zero-point terms. Learned potentials proposed the structures, r²SCAN+rVV10 converged them, and any other method is a single point on those. RPBE has no dispersion term, so can put a state that dispersion binds, as it does a large adsorbed molecule, far too high. This sort missed our check against the temperatures at which chlorosilanes and TiCl₄ begin to etch fluoride powders, which tests only an order. Over 17 cases, the energy of an atom's whole removal from one flat face in r²SCAN+rVV10 put 28 of 38 like pairs (74%) in the measured order, where the mark was 75% and chance gives 50%. Those cases rest on seven slabs, and no other ligand or sort of surface was tested. With two or more ligands on the atom, one search alone can miss a far lower form. "], "members": [{"member": "1", "note": "[Sn with 1 CH₃] → [vacancy] + SnF₃(CH₃). By a learned potential, the surface with 1 CH₃ on its Sn atom and 1 F fewer is metastable by about 0.2 eV. Its own record lists a doubt.", "r²SCAN+rVV10": 5.71, "HSE06-D3(BJ)": 5.54, "rev-vdW-DF2": 4.52, "RPBE": 2.33, "ωB97M-V": 5.76}, {"member": "2", "note": "[Sn with 2 CH₃] → [vacancy] + SnF₂(CH₃)₂. With 2 CH₃, 2 of the surface's own O have changed site. That state's energy includes this, on which the methods can differ much. With 2 CH₃, the Sn atom has moved 2.8 Å from its site, and is already partly removed. By a learned potential, the surface with 2 CH₃ on its Sn atom and 2 F fewer is metastable by about 3.0 eV. Its own record lists a doubt.", "r²SCAN+rVV10": 3.43, "HSE06-D3(BJ)": 3.39, "rev-vdW-DF2": 2.74, "RPBE": 1.22, "ωB97M-V": 3.48}, {"member": "3", "note": "[Sn with 3 CH₃] → [vacancy] + SnF(CH₃)₃. With 3 CH₃, 2 of the surface's own O have changed site. That state's energy includes this, on which the methods can differ much. With 3 CH₃, the Sn atom has moved 5.4 Å from its site, and is already partly removed. By a learned potential, the surface with 3 CH₃ on its Sn atom and 3 F fewer is metastable by about 2.6 eV. Its own record lists a doubt.", "r²SCAN+rVV10": 2.52, "HSE06-D3(BJ)": 2.6, "rev-vdW-DF2": 2.09, "RPBE": 0.89, "ωB97M-V": 2.6}, {"member": "4", "note": "[Sn with 4 CH₃] → [vacancy] + Sn(CH₃)₄. On the surface SnC₄H₁₂ is held as a cation, with a Bader charge of +0.4. With 4 CH₃, 2 of the surface's own O have changed site. That state's energy includes this, on which the methods can differ much. With 4 CH₃, the Sn atom has moved 7.4 Å from its site, and is already partly removed. By a learned potential, the surface with 4 CH₃ on its Sn atom and 4 F fewer is metastable by about 1.8 eV. Its own record lists a doubt.", "r²SCAN+rVV10": 1.43, "HSE06-D3(BJ)": 1.53, "rev-vdW-DF2": 1.23, "RPBE": 0.21, "ωB97M-V": 1.4}], "agreement": {"margin": 0.03, "all methods but RPBE": {"on_each_member's_sign": {"agree": 4, "disagree": 0}, "on_each_pair's_order": {"agree": 6, "disagree": 0}}, "all methods": {"on_each_member's_sign": {"agree": 4, "disagree": 0}, "on_each_pair's_order": {"agree": 6, "disagree": 0}}, "HSE06-D3(BJ) against r²SCAN+rVV10": {"on_each_member's_sign": {"agree": 4, "disagree": 0}, "on_each_pair's_order": {"agree": 6, "disagree": 0}, "mean_difference": -0.0075, "mean_absolute_difference_as_percent_of_the_mean_size": 3.0, "mean_absolute_difference_in_changes_between_members_as_percent_of_their_mean_size": 6.8}, "rev-vdW-DF2 against r²SCAN+rVV10": {"on_each_member's_sign": {"agree": 4, "disagree": 0}, "on_each_pair's_order": {"agree": 6, "disagree": 0}, "mean_difference": -0.628, "mean_absolute_difference_as_percent_of_the_mean_size": 19.2, "mean_absolute_difference_in_changes_between_members_as_percent_of_their_mean_size": 23.5}, "ωB97M-V against r²SCAN+rVV10": {"on_each_member's_sign": {"agree": 4, "disagree": 0}, "on_each_pair's_order": {"agree": 6, "disagree": 0}, "mean_difference": 0.0375, "mean_absolute_difference_as_percent_of_the_mean_size": 1.6, "mean_absolute_difference_in_changes_between_members_as_percent_of_their_mean_size": 2.4}, "RPBE against r²SCAN+rVV10": {"on_each_member's_sign": {"agree": 4, "disagree": 0}, "on_each_pair's_order": {"agree": 6, "disagree": 0}, "mean_difference": -2.11, "mean_absolute_difference_as_percent_of_the_mean_size": 64.5, "mean_absolute_difference_in_changes_between_members_as_percent_of_their_mean_size": 51.3}}}, {"quantity": "the energy of the whole removal from this site, in eV", "methods_and_checks": ["A model of a step in thermal atomic layer etching. Materials and reagents are varied systematically, so this pair needn't be a known or workable etch. Each value is the energy of its equation's right side less the left, so a large positive one is a very unfavourable step. What isn't in square brackets is a gas. Each gas is the one written molecule, though some would condense or form dimers, as those of Al and Ga do strongly. Plane-wave PAW DFT, with no zero-point terms. Learned potentials proposed the structures, r²SCAN+rVV10 converged them, and any other method is a single point on those. RPBE has no dispersion term, so can put a state that dispersion binds, as it does a large adsorbed molecule, far too high. This sort missed our check against the temperatures at which chlorosilanes and TiCl₄ begin to etch fluoride powders, which tests only an order. Over 17 cases, the energy of an atom's whole removal from one flat face in r²SCAN+rVV10 put 28 of 38 like pairs (74%) in the measured order, where the mark was 75% and chance gives 50%. Those cases rest on seven slabs, and no other ligand or sort of surface was tested. With two or more ligands on the atom, one search alone can miss a far lower form. "], "members": [{"member": "1", "note": "[surface] + CH₄ → [vacancy] + SnF₃(CH₃) + HF. Its own record lists a doubt.", "r²SCAN+rVV10": 6.27, "HSE06-D3(BJ)": 5.89, "rev-vdW-DF2": 4.9, "RPBE": 2.94, "ωB97M-V": 6.19}, {"member": "2", "note": "[surface] + 2 CH₄ → [vacancy] + SnF₂(CH₃)₂ + 2 HF. Its own record lists a doubt.", "r²SCAN+rVV10": 7.04, "HSE06-D3(BJ)": 6.51, "rev-vdW-DF2": 5.6, "RPBE": 3.66, "ωB97M-V": 6.86}, {"member": "3", "note": "[surface] + 3 CH₄ → [vacancy] + SnF(CH₃)₃ + 3 HF. Its own record lists a doubt.", "r²SCAN+rVV10": 8.11, "HSE06-D3(BJ)": 7.42, "rev-vdW-DF2": 6.6, "RPBE": 4.69, "ωB97M-V": 7.83}, {"member": "4", "note": "[surface] + 4 CH₄ → [vacancy] + Sn(CH₃)₄ + 4 HF. Its own record lists a doubt.", "r²SCAN+rVV10": 9.3, "HSE06-D3(BJ)": 8.44, "rev-vdW-DF2": 7.72, "RPBE": 5.83, "ωB97M-V": 8.91}], "agreement": {"margin": 0.03, "all methods but RPBE": {"on_each_member's_sign": {"agree": 4, "disagree": 0}, "on_each_pair's_order": {"agree": 6, "disagree": 0}}, "all methods": {"on_each_member's_sign": {"agree": 4, "disagree": 0}, "on_each_pair's_order": {"agree": 6, "disagree": 0}}, "HSE06-D3(BJ) against r²SCAN+rVV10": {"on_each_member's_sign": {"agree": 4, "disagree": 0}, "on_each_pair's_order": {"agree": 6, "disagree": 0}, "mean_difference": -0.615, "mean_absolute_difference_as_percent_of_the_mean_size": 8.0, "mean_absolute_difference_in_changes_between_members_as_percent_of_their_mean_size": 15.7}, "rev-vdW-DF2 against r²SCAN+rVV10": {"on_each_member's_sign": {"agree": 4, "disagree": 0}, "on_each_pair's_order": {"agree": 6, "disagree": 0}, "mean_difference": -1.48, "mean_absolute_difference_as_percent_of_the_mean_size": 19.2, "mean_absolute_difference_in_changes_between_members_as_percent_of_their_mean_size": 6.9}, "ωB97M-V against r²SCAN+rVV10": {"on_each_member's_sign": {"agree": 4, "disagree": 0}, "on_each_pair's_order": {"agree": 6, "disagree": 0}, "mean_difference": -0.232, "mean_absolute_difference_as_percent_of_the_mean_size": 3.0, "mean_absolute_difference_in_changes_between_members_as_percent_of_their_mean_size": 10.1}, "RPBE against r²SCAN+rVV10": {"on_each_member's_sign": {"agree": 4, "disagree": 0}, "on_each_pair's_order": {"agree": 6, "disagree": 0}, "mean_difference": -3.4, "mean_absolute_difference_as_percent_of_the_mean_size": 44.3, "mean_absolute_difference_in_changes_between_members_as_percent_of_their_mean_size": 4.5}}}, {"quantity": "the energy to take up the last ligand from another reagent, in eV", "methods_and_checks": ["A model of a step in thermal atomic layer etching. Materials and reagents are varied systematically, so this pair needn't be a known or workable etch. Each value is the energy of its equation's right side less the left, so a large positive one is a very unfavourable step. What isn't in square brackets is a gas. Each gas is the one written molecule, though some would condense or form dimers, as those of Al and Ga do strongly. Plane-wave PAW DFT, with no zero-point terms. Learned potentials proposed the structures, r²SCAN+rVV10 converged them, and any other method is a single point on those. RPBE has no dispersion term, so can put a state that dispersion binds, as it does a large adsorbed molecule, far too high. This sort missed our check against the temperatures at which chlorosilanes and TiCl₄ begin to etch fluoride powders, which tests only an order. Over 17 cases, the energy of an atom's whole removal from one flat face in r²SCAN+rVV10 put 28 of 38 like pairs (74%) in the measured order, where the mark was 75% and chance gives 50%. Those cases rest on seven slabs, and no other ligand or sort of surface was tested. With two or more ligands on the atom, one search alone can miss a far lower form. "], "members": [{"member": "1", "note": "[surface] + Al(CH₃)₃ → [Sn with 1 CH₃] + AlF(CH₃)₂. By a learned potential, the surface with 1 CH₃ on its Sn atom and 1 F fewer is metastable by about 0.2 eV. Its own record lists a doubt.", "r²SCAN+rVV10": -1.61, "HSE06-D3(BJ)": -1.69, "rev-vdW-DF2": -1.72, "RPBE": -1.45, "ωB97M-V": -1.68}, {"member": "2", "note": "[Sn with 1 CH₃] + Al(CH₃)₃ → [Sn with 2 CH₃] + AlF(CH₃)₂. With 2 CH₃, 2 of the surface's own O have changed site. That state's energy includes this, on which the methods can differ much. With 2 CH₃, the Sn atom has moved 2.8 Å from its site, and is already partly removed. By a learned potential, the surface with 2 CH₃ on its Sn atom and 2 F fewer is metastable by about 3.0 eV. Its own record lists a doubt.", "r²SCAN+rVV10": 0.88, "HSE06-D3(BJ)": 0.73, "rev-vdW-DF2": 0.37, "ωB97M-V": 0.84}, {"member": "3", "note": "[Sn with 2 CH₃] + Al(CH₃)₃ → [Sn with 3 CH₃] + AlF(CH₃)₂. With 2 CH₃, 2 of the surface's own O have changed site. That state's energy includes this, on which the methods can differ much. With 2 CH₃, the Sn atom has moved 2.8 Å from its site, and is already partly removed. With 3 CH₃, 2 of the surface's own O have changed site. That state's energy includes this, on which the methods can differ much. With 3 CH₃, the Sn atom has moved 5.4 Å from its site, and is already partly removed. By a learned potential, the surface with 2 CH₃ on its Sn atom and 2 F fewer is metastable by about 3.0 eV. Its own record lists a doubt.", "r²SCAN+rVV10": -0.19, "HSE06-D3(BJ)": -0.34, "rev-vdW-DF2": -0.44, "RPBE": -0.7, "ωB97M-V": -0.27}, {"member": "4", "note": "[Sn with 3 CH₃] + Al(CH₃)₃ → [Sn with 4 CH₃] + AlF(CH₃)₂. With 3 CH₃, 2 of the surface's own O have changed site. That state's energy includes this, on which the methods can differ much. With 3 CH₃, the Sn atom has moved 5.4 Å from its site, and is already partly removed. On the surface SnC₄H₁₂ is held as a cation, with a Bader charge of +0.4. With 4 CH₃, 2 of the surface's own O have changed site. That state's energy includes this, on which the methods can differ much. With 4 CH₃, the Sn atom has moved 7.4 Å from its site, and is already partly removed. By a learned potential, the surface with 3 CH₃ on its Sn atom and 3 F fewer is metastable by about 2.6 eV. Its own record lists a doubt.", "r²SCAN+rVV10": 0.11, "HSE06-D3(BJ)": 0.05, "rev-vdW-DF2": -0.13, "ωB97M-V": 0.18}]}, {"quantity": "the energy of the whole removal from this site by that reagent, in eV", "methods_and_checks": ["A model of a step in thermal atomic layer etching. Materials and reagents are varied systematically, so this pair needn't be a known or workable etch. Each value is the energy of its equation's right side less the left, so a large positive one is a very unfavourable step. What isn't in square brackets is a gas. Each gas is the one written molecule, though some would condense or form dimers, as those of Al and Ga do strongly. Plane-wave PAW DFT, with no zero-point terms. Learned potentials proposed the structures, r²SCAN+rVV10 converged them, and any other method is a single point on those. RPBE has no dispersion term, so can put a state that dispersion binds, as it does a large adsorbed molecule, far too high. This sort missed our check against the temperatures at which chlorosilanes and TiCl₄ begin to etch fluoride powders, which tests only an order. Over 17 cases, the energy of an atom's whole removal from one flat face in r²SCAN+rVV10 put 28 of 38 like pairs (74%) in the measured order, where the mark was 75% and chance gives 50%. Those cases rest on seven slabs, and no other ligand or sort of surface was tested. With two or more ligands on the atom, one search alone can miss a far lower form. "], "members": [{"member": "1", "note": "[surface] + Al(CH₃)₃ → [vacancy] + SnF₃(CH₃) + AlF(CH₃)₂. Its own record lists a doubt.", "r²SCAN+rVV10": 4.1, "HSE06-D3(BJ)": 3.85, "rev-vdW-DF2": 2.8, "RPBE": 0.87, "ωB97M-V": 4.07}, {"member": "2", "note": "[surface] + 2 Al(CH₃)₃ → [vacancy] + SnF₂(CH₃)₂ + 2 AlF(CH₃)₂. Its own record lists a doubt.", "r²SCAN+rVV10": 2.7, "HSE06-D3(BJ)": 2.43, "rev-vdW-DF2": 1.39, "RPBE": -0.46, "ωB97M-V": 2.63}, {"member": "3", "note": "[surface] + 3 Al(CH₃)₃ → [vacancy] + SnF(CH₃)₃ + 3 AlF(CH₃)₂. Its own record lists a doubt.", "r²SCAN+rVV10": 1.6, "HSE06-D3(BJ)": 1.3, "rev-vdW-DF2": 0.29, "RPBE": -1.49, "ωB97M-V": 1.48}, {"member": "4", "note": "[surface] + 4 Al(CH₃)₃ → [vacancy] + Sn(CH₃)₄ + 4 AlF(CH₃)₂. Its own record lists a doubt.", "r²SCAN+rVV10": 0.62, "HSE06-D3(BJ)": 0.29, "rev-vdW-DF2": -0.69, "RPBE": -2.41, "ωB97M-V": 0.45}], "agreement": {"margin": 0.03, "all methods but RPBE": {"on_each_member's_sign": {"agree": 3, "disagree": 1}, "on_each_pair's_order": {"agree": 6, "disagree": 0}}, "all methods": {"on_each_member's_sign": {"agree": 1, "disagree": 3}, "on_each_pair's_order": {"agree": 6, "disagree": 0}}, "HSE06-D3(BJ) against r²SCAN+rVV10": {"on_each_member's_sign": {"agree": 4, "disagree": 0}, "on_each_pair's_order": {"agree": 6, "disagree": 0}, "mean_difference": -0.287, "mean_absolute_difference_as_percent_of_the_mean_size": 12.7, "mean_absolute_difference_in_changes_between_members_as_percent_of_their_mean_size": 2.3}, "rev-vdW-DF2 against r²SCAN+rVV10": {"on_each_member's_sign": {"agree": 3, "disagree": 1}, "on_each_pair's_order": {"agree": 6, "disagree": 0}, "mean_difference": -1.31, "mean_absolute_difference_as_percent_of_the_mean_size": 58.0, "mean_absolute_difference_in_changes_between_members_as_percent_of_their_mean_size": 0.3}, "ωB97M-V against r²SCAN+rVV10": {"on_each_member's_sign": {"agree": 4, "disagree": 0}, "on_each_pair's_order": {"agree": 6, "disagree": 0}, "mean_difference": -0.0975, "mean_absolute_difference_as_percent_of_the_mean_size": 4.3, "mean_absolute_difference_in_changes_between_members_as_percent_of_their_mean_size": 4.1}, "RPBE against r²SCAN+rVV10": {"on_each_member's_sign": {"agree": 1, "disagree": 3}, "on_each_pair's_order": {"agree": 6, "disagree": 0}, "mean_difference": -3.13, "mean_absolute_difference_as_percent_of_the_mean_size": 138.7, "mean_absolute_difference_in_changes_between_members_as_percent_of_their_mean_size": 5.8}}}]}